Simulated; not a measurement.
{"formula": "AgAu", "space_group": "P4/mmm", "property": "relaxed structure and formation energy", "method": {"name": "r²SCAN", "program": "dft", "known_error": "On alloys and other crystals with few anions or none in our tests, it missed measured formation enthalpies by 0.05 eV per atom and volumes by 1.5% on average."}, "notes": ["A learned potential took the relaxation's first steps, and DFT finished it. No distortion of lower symmetry was looked for, except any that an order of spins or orbitals brings, so the crystal may be unstable against one.", "The values with spin–orbit coupling rest on a further run, with no atom moved. All the others leave it out.", "The hull is built from a list of measured and predicted phases of these elements, in the same method. Most of those were relaxed by a learned potential and then loosely by DFT, which in a few left the potential's cell as it was.", "In our tests the cohesive energies of 22 transition metals missed by 0.4 eV per atom on average, and a compound carries its elements' errors in proportion.", "The states at the Fermi level are averaged over about 0.1 eV.", "The formation energy is relative to fcc Ag and fcc Au."], "caution": "Some of these results are doubtful; see the notes after them.", "values": {"formation_energy_eV_per_atom": -0.079, "energy_above_hull_meV_per_atom": 0, "cohesive_energy_eV_per_atom": 3.22, "band_gap_eV": 0.0, "states_at_fermi_level_per_eV_per_atom": 0.26, "unenhanced_sommerfeld_coefficient_mJ_per_K2_per_mol_of_atoms": 0.61, "density_g_per_cm3": 14.58, "volume_Å3_per_atom": 17.36, "magnetic_order": "none", "formation_energy_with_spin_orbit_eV_per_atom": -0.077, "band_gap_with_spin_orbit_eV": 0.0, "states_at_fermi_level_with_spin_orbit_per_eV_per_atom": 0.26, "dimensions_of_bonding": 3, "is_polar": false, "nearest_neighbours_Å": {"Ag–Ag": 2.89, "Au–Au": 2.89}, "neighbours": {"Ag": "4 Ag at 2.89 Å and 8 Au at 2.92 Å [cuboctahedron]", "Au": "4 Au at 2.89 Å and 8 Ag at 2.92 Å [cuboctahedron]"}, "lowest_mixture_of_other_formulas": [{"formula": "Ag3Au4", "space_group": "Immm", "share_of_atoms": 0.5, "formation_energy_eV_per_atom": -0.072, "structure_is_from": "Alexandria"}, {"formula": "Ag4Au3", "space_group": "Immm", "share_of_atoms": 0.5, "formation_energy_eV_per_atom": -0.074, "structure_is_from": "Alexandria"}], "energy_above_that_mixture_meV_per_atom": -6}, "measured": ["Measured on Ag0.5Au0.5 (alloy, Fm-3m): formation enthalpy -0.95 kcal/mol (solid solution).", "Measured on Ag0.5Au0.5 (alloy, Fm-3m): formation enthalpy -0.95 kcal/mol, or -0.0412 eV/atom (solid solution)."], "structure": {"cell": {"a": 2.886, "c": 4.171}, "sites": [["Ag", "1a", 0, 0, 0], ["Au", "1d", 0.5, 0.5, 0.5]], "relaxed_in": "r²SCAN", "before_relaxation": {"source": "a calculated one from the Alexandria database", "space_group": "P4/mmm", "cell": {"a": 2.912, "c": 4.229}, "sites": [["Ag", "1a", 0, 0, 0], ["Au", "1d", 0.5, 0.5, 0.5]]}}, "notes_on_the_results": {"notes": ["Another structure of this formula, one built by analogy with a form of CuAu, in space group Imma, lies 4 meV per atom above the crystal, which counts as a tie, and has nearly the same volume.", "The relaxed crystal is itself among the listed phases, one built by analogy with a form of CuAu.", "No lower state came from starting with parallel spins."]}, "run_times": {"relaxation_and_ground_state": ["The learned potential PET-MAD, first guess at the structure, which DFT may not use (2 atoms): 14 s on 4 vCPUs (AMD EPYC).", "r²SCAN single point, 4 runs (2 atoms): from 2 s (1,400 k-points, light settings) to 10 s (1,400 k-points, spin-polarised, light settings) on 4 vCPUs (AMD EPYC), summing to 21 s.", "r²SCAN relaxation, 2 runs (2 atoms): 24 s (2,592 k-points, 7 steps) and 39 s (5,632 k-points, 6 steps) on 4 vCPUs (AMD EPYC).", "r²SCAN single point with band energies (2 atoms, 1,200 k-points, bands at 499 k-points): 7 s on 4 vCPUs (AMD EPYC).", "r²SCAN single point with density of states (2 atoms, 4,000 k-points): 8 s on 4 vCPUs (AMD EPYC).", "r²SCAN+SOC single point with density of states (2 atoms, 4,000 k-points): 16 s on 16 vCPUs (AMD EPYC).", "Together these used 12 vCPU-minutes."]}}